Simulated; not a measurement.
{"series": "Core levels after adsorption of iPrOH on bare silicides and aluminides", "what_changes": "the compound", "about": "These values are gathered from the members' own records, and the series may have further members that aren't given here. A pair of members is compared in the methods that have both. The methods disagree on it if two put it in opposite orders, each by more than any stated margin, and it's otherwise too close to tell if one is within that margin. Signs are counted likewise. A percentage is null where the mean size is within the margin. Agreement between methods doesn't show that they're right.", "quantities": [{"quantity": "O 1s binding energy from the Fermi level, in eV", "methods_and_checks": ["Plane-wave PAW DFT in VASP 6.6.1, as the difference of total energies with and without a core hole, corrected on a surface for the hole's periodic images. Each functional takes the same structure, which r²SCAN+rVV10 in our DFT code relaxed, mostly from a learned potential's proposal. Each element's binding energies are tied to one measured line, so the functionals' agreement on their size shows little, and it's their changes between members that test them. The runs have a frozen core, and on our test molecules r²SCAN's 2p shifts of Al, Si, P and S were on average 6 to 7% larger than all-electron PySCF's, by up to 0.6 eV, and some metals' were off by as large a share or more. A small shift whose initial- and final-state parts nearly cancel can be off by a larger one. A member with unlike atoms of an element gives the sort that its note names. Unless the quantity names an element, that atom can be of another element from one member to the next, as the one that binds comes first. Outside metals each face has its own zero, its vacuum level, so a change of binding energy between faces includes that of their potentials, and spectra wouldn't show it as it stands. Members can differ in their site and coverage, and their own records have the known errors."], "members": [{"member": "bare C54-TiSi₂(001)", "note": "1s of O in iPrOH, bonded to H and C, and to Ti of the surface; its sort is unchecked against measurements", "r²SCAN": 534.11, "RPBE": 534.0, "PBEsol": 534.04}, {"member": "bare CoSi₂(111), ending in a Si–Co–Si trilayer", "note": "1s of O in iPrOH, bonded to H and C, and to Si of the surface; its sort is unchecked against measurements", "r²SCAN": 534.02, "RPBE": 533.98, "PBEsol": 534.02}, {"member": "bare NiSi(010), in the setting Pnma, whose b is the shortest axis", "note": "1s of O in iPrOH, bonded to H and C, and to Si of the surface; its sort is unchecked against measurements", "r²SCAN": 533.83, "RPBE": 533.77, "PBEsol": 533.83}, {"member": "bare NiAl(110)", "note": "1s of O in iPrOH, bonded to H and C, and to Al of the surface; its sort is unchecked against measurements", "r²SCAN": 533.63, "RPBE": 533.59, "PBEsol": 533.63}, {"member": "bare RuAl(110)", "note": "1s of O in iPrOH, bonded to H and C, and to Ru of the surface; its sort is unchecked against measurements", "r²SCAN": 533.1, "RPBE": 533.08, "PBEsol": 533.13}], "agreement": {"margin": 0.1, "all methods": {"on_each_member's_sign": {"agree": 5, "disagree": 0}, "on_each_pair's_order": {"agree": 9, "disagree": 0, "too_close_to_tell": 1}}, "RPBE against r²SCAN": {"on_each_member's_sign": {"agree": 5, "disagree": 0}, "on_each_pair's_order": {"agree": 9, "disagree": 0, "too_close_to_tell": 1}, "mean_difference": -0.054, "mean_absolute_difference_as_percent_of_the_mean_size": 0.0, "mean_absolute_difference_in_changes_between_members_as_percent_of_their_mean_size": 8.3}, "PBEsol against r²SCAN": {"on_each_member's_sign": {"agree": 5, "disagree": 0}, "on_each_pair's_order": {"agree": 9, "disagree": 0, "too_close_to_tell": 1}, "mean_difference": -0.008, "mean_absolute_difference_as_percent_of_the_mean_size": 0.0, "mean_absolute_difference_in_changes_between_members_as_percent_of_their_mean_size": 8.3}}}, {"quantity": "shift from free iPrOH's O bonded to H and C, in eV", "methods_and_checks": ["Plane-wave PAW DFT in VASP 6.6.1, as the difference of total energies with and without a core hole, corrected on a surface for the hole's periodic images. Each functional takes the same structure, which r²SCAN+rVV10 in our DFT code relaxed, mostly from a learned potential's proposal. Each element's binding energies are tied to one measured line, so the functionals' agreement on their size shows little, and it's their changes between members that test them. The runs have a frozen core, and on our test molecules r²SCAN's 2p shifts of Al, Si, P and S were on average 6 to 7% larger than all-electron PySCF's, by up to 0.6 eV, and some metals' were off by as large a share or more. A small shift whose initial- and final-state parts nearly cancel can be off by a larger one. A member with unlike atoms of an element gives the sort that its note names. Unless the quantity names an element, that atom can be of another element from one member to the next, as the one that binds comes first. Outside metals each face has its own zero, its vacuum level, so a change of binding energy between faces includes that of their potentials, and spectra wouldn't show it as it stands. Members can differ in their site and coverage, and their own records have the known errors."], "members": [{"member": "bare C54-TiSi₂(001)", "note": "1s of O in iPrOH, bonded to H and C, and to Ti of the surface; counted from free iPrOH's O bonded to H and C; its sort is unchecked against measurements", "r²SCAN": -0.62, "RPBE": -0.8, "PBEsol": -0.68}, {"member": "bare CoSi₂(111), ending in a Si–Co–Si trilayer", "note": "1s of O in iPrOH, bonded to H and C, and to Si of the surface; counted from free iPrOH's O bonded to H and C; its sort is unchecked against measurements", "r²SCAN": 0.82, "RPBE": 0.58, "PBEsol": 0.66}, {"member": "bare NiSi(010), in the setting Pnma, whose b is the shortest axis", "note": "1s of O in iPrOH, bonded to H and C, and to Si of the surface; counted from free iPrOH's O bonded to H and C; its sort is unchecked against measurements", "r²SCAN": 0.05, "RPBE": -0.14, "PBEsol": 0.0}, {"member": "bare NiAl(110)", "note": "1s of O in iPrOH, bonded to H and C, and to Al of the surface; counted from free iPrOH's O bonded to H and C; its sort is unchecked against measurements", "r²SCAN": -0.04, "RPBE": -0.25, "PBEsol": -0.12}, {"member": "bare RuAl(110)", "note": "1s of O in iPrOH, bonded to H and C, and to Ru of the surface; counted from free iPrOH's O bonded to H and C; its sort is unchecked against measurements", "r²SCAN": -0.65, "RPBE": -0.8, "PBEsol": -0.63}], "agreement": {"margin": 0.1, "all methods": {"on_each_member's_sign": {"agree": 3, "disagree": 0, "too_close_to_tell": 2}, "on_each_pair's_order": {"agree": 8, "disagree": 0, "too_close_to_tell": 2}}, "RPBE against r²SCAN": {"on_each_member's_sign": {"agree": 3, "disagree": 0, "too_close_to_tell": 2}, "on_each_pair's_order": {"agree": 8, "disagree": 0, "too_close_to_tell": 2}, "mean_difference": -0.194, "mean_absolute_difference_as_percent_of_the_mean_size": 44.5, "mean_absolute_difference_in_changes_between_members_as_percent_of_their_mean_size": 5.8}, "PBEsol against r²SCAN": {"on_each_member's_sign": {"agree": 3, "disagree": 0, "too_close_to_tell": 2}, "on_each_pair's_order": {"agree": 8, "disagree": 0, "too_close_to_tell": 2}, "mean_difference": -0.066, "mean_absolute_difference_as_percent_of_the_mean_size": 17.0, "mean_absolute_difference_in_changes_between_members_as_percent_of_their_mean_size": 10.8}}}, {"quantity": "C 1s binding energy from the Fermi level, in eV", "methods_and_checks": ["Plane-wave PAW DFT in VASP 6.6.1, as the difference of total energies with and without a core hole, corrected on a surface for the hole's periodic images. Each functional takes the same structure, which r²SCAN+rVV10 in our DFT code relaxed, mostly from a learned potential's proposal. Each element's binding energies are tied to one measured line, so the functionals' agreement on their size shows little, and it's their changes between members that test them. The runs have a frozen core, and on our test molecules r²SCAN's 2p shifts of Al, Si, P and S were on average 6 to 7% larger than all-electron PySCF's, by up to 0.6 eV, and some metals' were off by as large a share or more. A small shift whose initial- and final-state parts nearly cancel can be off by a larger one. A member with unlike atoms of an element gives the sort that its note names. Unless the quantity names an element, that atom can be of another element from one member to the next, as the one that binds comes first. Outside metals each face has its own zero, its vacuum level, so a change of binding energy between faces includes that of their potentials, and spectra wouldn't show it as it stands. Members can differ in their site and coverage, and their own records have the known errors."], "members": [{"member": "bare C54-TiSi₂(001)", "note": "1s of C in iPrOH, bonded to H, O and 2 C; its sort is unchecked against measurements", "r²SCAN": 287.58, "RPBE": 287.46, "PBEsol": 287.44}, {"member": "bare CoSi₂(111), ending in a Si–Co–Si trilayer", "note": "1s of C in iPrOH, bonded to H, O and 2 C; its sort is unchecked against measurements", "r²SCAN": 286.87, "RPBE": 286.79, "PBEsol": 286.82}, {"member": "bare NiSi(010), in the setting Pnma, whose b is the shortest axis", "note": "1s of C in iPrOH, bonded to H, O and 2 C; its sort is unchecked against measurements", "r²SCAN": 287.16, "RPBE": 287.07, "PBEsol": 287.07}, {"member": "bare NiAl(110)", "note": "1s of C in iPrOH, bonded to H, O and 2 C; its own record has a doubt; its sort is unchecked against measurements. With a hole in every cell the work function is under 2 eV, so the species probably draws too many electrons.", "r²SCAN": 286.93, "RPBE": 286.86, "PBEsol": 286.87}, {"member": "bare RuAl(110)", "note": "1s of C in iPrOH, bonded to H, O and 2 C; its sort is unchecked against measurements", "r²SCAN": 286.8, "RPBE": 286.74, "PBEsol": 286.76}], "agreement": {"margin": 0.1, "all methods": {"on_each_member's_sign": {"agree": 5, "disagree": 0}, "on_each_pair's_order": {"agree": 8, "disagree": 0, "too_close_to_tell": 2}}, "RPBE against r²SCAN": {"on_each_member's_sign": {"agree": 5, "disagree": 0}, "on_each_pair's_order": {"agree": 8, "disagree": 0, "too_close_to_tell": 2}, "mean_difference": -0.084, "mean_absolute_difference_as_percent_of_the_mean_size": 0.0, "mean_absolute_difference_in_changes_between_members_as_percent_of_their_mean_size": 7.6}, "PBEsol against r²SCAN": {"on_each_member's_sign": {"agree": 5, "disagree": 0}, "on_each_pair's_order": {"agree": 8, "disagree": 0, "too_close_to_tell": 2}, "mean_difference": -0.076, "mean_absolute_difference_as_percent_of_the_mean_size": 0.0, "mean_absolute_difference_in_changes_between_members_as_percent_of_their_mean_size": 13.0}}}, {"quantity": "shift from free iPrOH's C bonded to H, O and 2 C, in eV", "methods_and_checks": ["Plane-wave PAW DFT in VASP 6.6.1, as the difference of total energies with and without a core hole, corrected on a surface for the hole's periodic images. Each functional takes the same structure, which r²SCAN+rVV10 in our DFT code relaxed, mostly from a learned potential's proposal. Each element's binding energies are tied to one measured line, so the functionals' agreement on their size shows little, and it's their changes between members that test them. The runs have a frozen core, and on our test molecules r²SCAN's 2p shifts of Al, Si, P and S were on average 6 to 7% larger than all-electron PySCF's, by up to 0.6 eV, and some metals' were off by as large a share or more. A small shift whose initial- and final-state parts nearly cancel can be off by a larger one. A member with unlike atoms of an element gives the sort that its note names. Unless the quantity names an element, that atom can be of another element from one member to the next, as the one that binds comes first. Outside metals each face has its own zero, its vacuum level, so a change of binding energy between faces includes that of their potentials, and spectra wouldn't show it as it stands. Members can differ in their site and coverage, and their own records have the known errors."], "members": [{"member": "bare C54-TiSi₂(001)", "note": "1s of C in iPrOH, bonded to H, O and 2 C; counted from free iPrOH's C bonded to H, O and 2 C; its sort is unchecked against measurements", "r²SCAN": -0.91, "RPBE": -1.05, "PBEsol": -1.02}, {"member": "bare CoSi₂(111), ending in a Si–Co–Si trilayer", "note": "1s of C in iPrOH, bonded to H, O and 2 C; counted from free iPrOH's C bonded to H, O and 2 C; its sort is unchecked against measurements", "r²SCAN": -0.1, "RPBE": -0.32, "PBEsol": -0.29}, {"member": "bare NiSi(010), in the setting Pnma, whose b is the shortest axis", "note": "1s of C in iPrOH, bonded to H, O and 2 C; counted from free iPrOH's C bonded to H, O and 2 C; its sort is unchecked against measurements", "r²SCAN": -0.37, "RPBE": -0.56, "PBEsol": -0.51}, {"member": "bare NiAl(110)", "note": "1s of C in iPrOH, bonded to H, O and 2 C; counted from free iPrOH's C bonded to H, O and 2 C; its own record has a doubt; its sort is unchecked against measurements. With a hole in every cell the work function is under 2 eV, so the species probably draws too many electrons.", "r²SCAN": -0.49, "RPBE": -0.69, "PBEsol": -0.62}, {"member": "bare RuAl(110)", "note": "1s of C in iPrOH, bonded to H, O and 2 C; counted from free iPrOH's C bonded to H, O and 2 C; its sort is unchecked against measurements", "r²SCAN": -0.7, "RPBE": -0.85, "PBEsol": -0.75}], "agreement": {"margin": 0.1, "all methods": {"on_each_member's_sign": {"agree": 4, "disagree": 0, "too_close_to_tell": 1}, "on_each_pair's_order": {"agree": 10, "disagree": 0}}, "RPBE against r²SCAN": {"on_each_member's_sign": {"agree": 4, "disagree": 0, "too_close_to_tell": 1}, "on_each_pair's_order": {"agree": 10, "disagree": 0}, "mean_difference": -0.18, "mean_absolute_difference_as_percent_of_the_mean_size": 35.0, "mean_absolute_difference_in_changes_between_members_as_percent_of_their_mean_size": 10.8}, "PBEsol against r²SCAN": {"on_each_member's_sign": {"agree": 4, "disagree": 0, "too_close_to_tell": 1}, "on_each_pair's_order": {"agree": 10, "disagree": 0}, "mean_difference": -0.124, "mean_absolute_difference_as_percent_of_the_mean_size": 24.1, "mean_absolute_difference_in_changes_between_members_as_percent_of_their_mean_size": 15.9}}}, {"quantity": "shift from free iPrOH's C bonded to 3 H and C, in eV", "methods_and_checks": ["Plane-wave PAW DFT in VASP 6.6.1, as the difference of total energies with and without a core hole, corrected on a surface for the hole's periodic images. Each functional takes the same structure, which r²SCAN+rVV10 in our DFT code relaxed, mostly from a learned potential's proposal. Each element's binding energies are tied to one measured line, so the functionals' agreement on their size shows little, and it's their changes between members that test them. The runs have a frozen core, and on our test molecules r²SCAN's 2p shifts of Al, Si, P and S were on average 6 to 7% larger than all-electron PySCF's, by up to 0.6 eV, and some metals' were off by as large a share or more. A small shift whose initial- and final-state parts nearly cancel can be off by a larger one. A member with unlike atoms of an element gives the sort that its note names. Unless the quantity names an element, that atom can be of another element from one member to the next, as the one that binds comes first. Outside metals each face has its own zero, its vacuum level, so a change of binding energy between faces includes that of their potentials, and spectra wouldn't show it as it stands. Members can differ in their site and coverage, and their own records have the known errors."], "members": [{"member": "bare C54-TiSi₂(001)", "note": "1s of C in iPrOH, bonded to 3 H and C; counted from free iPrOH's C bonded to 3 H and C (the mean of 2 such atoms, at 290.64 eV in r²SCAN, which lie from 290.56 to 290.73); its own record has a doubt; its sort is unchecked against measurements. With a hole in every cell the work function is under 2 eV, so the species probably draws too many electrons.", "r²SCAN": -0.67, "RPBE": -0.83, "PBEsol": -0.77}, {"member": "bare CoSi₂(111), ending in a Si–Co–Si trilayer", "note": "1s of C in iPrOH, bonded to 3 H and C; counted from free iPrOH's C bonded to 3 H and C; its own record has a doubt; its sort is unchecked against measurements. With a hole in every cell the work function is under 2 eV, so the species probably draws too many electrons. Of its like atoms that share a line, only the one with the hole gives the shift. They differ in the gas, so a step to another member can include a change of atom.", "r²SCAN": 0.21, "RPBE": 0.11, "PBEsol": 0.09}, {"member": "bare NiSi(010), in the setting Pnma, whose b is the shortest axis", "note": "1s of C in iPrOH, bonded to 3 H and C; counted from free iPrOH's C bonded to 3 H and C; its own record has a doubt; its sort is unchecked against measurements. With a hole in every cell the work function is under 2 eV, so the species probably draws too many electrons. Of its like atoms that share a line, only the one with the hole gives the shift. They differ in the gas, so a step to another member can include a change of atom.", "r²SCAN": -0.32, "RPBE": -0.45, "PBEsol": -0.43}, {"member": "bare NiAl(110)", "note": "1s of C in iPrOH, bonded to 3 H and C; the mean of 1 at -0.35 and 1 at 0.20 in r²SCAN; counted from free iPrOH's C bonded to 3 H and C (the mean of 2 such atoms, at 290.64 eV in r²SCAN, which lie from 290.56 to 290.73); its own record has a doubt; its sort is unchecked against measurements. With a hole in every cell the work function is under 2 eV, so the species probably draws too many electrons.", "r²SCAN": -0.07, "RPBE": -0.23, "PBEsol": -0.17}, {"member": "bare RuAl(110)", "note": "1s of C in iPrOH, bonded to 3 H and C; counted from free iPrOH's C bonded to 3 H and C; its sort is unchecked against measurements. Of its like atoms that share a line, only the one with the hole gives the shift. They differ in the gas, so a step to another member can include a change of atom.", "r²SCAN": -1.02, "RPBE": -1.15, "PBEsol": -1.05}], "agreement": {"margin": 0.1, "all methods": {"on_each_member's_sign": {"agree": 3, "disagree": 0, "too_close_to_tell": 2}, "on_each_pair's_order": {"agree": 10, "disagree": 0}}, "RPBE against r²SCAN": {"on_each_member's_sign": {"agree": 4, "disagree": 0, "too_close_to_tell": 1}, "on_each_pair's_order": {"agree": 10, "disagree": 0}, "mean_difference": -0.136, "mean_absolute_difference_as_percent_of_the_mean_size": 29.7, "mean_absolute_difference_in_changes_between_members_as_percent_of_their_mean_size": 4.9}, "PBEsol against r²SCAN": {"on_each_member's_sign": {"agree": 3, "disagree": 0, "too_close_to_tell": 2}, "on_each_pair's_order": {"agree": 10, "disagree": 0}, "mean_difference": -0.092, "mean_absolute_difference_as_percent_of_the_mean_size": 20.1, "mean_absolute_difference_in_changes_between_members_as_percent_of_their_mean_size": 6.2}}}, {"quantity": "shift from the substrate's own line, of a surface atom that the species has changed, in eV", "methods_and_checks": ["Plane-wave PAW DFT in VASP 6.6.1, as the difference of total energies with and without a core hole, corrected on a surface for the hole's periodic images. Each functional takes the same structure, which r²SCAN+rVV10 in our DFT code relaxed, mostly from a learned potential's proposal. Each element's binding energies are tied to one measured line, so the functionals' agreement on their size shows little, and it's their changes between members that test them. The runs have a frozen core, and on our test molecules r²SCAN's 2p shifts of Al, Si, P and S were on average 6 to 7% larger than all-electron PySCF's, by up to 0.6 eV, and some metals' were off by as large a share or more. A small shift whose initial- and final-state parts nearly cancel can be off by a larger one. A member with unlike atoms of an element gives the sort that its note names. Unless the quantity names an element, that atom can be of another element from one member to the next, as the one that binds comes first. Outside metals each face has its own zero, its vacuum level, so a change of binding energy between faces includes that of their potentials, and spectra wouldn't show it as it stands. Members can differ in their site and coverage, and their own records have the known errors."], "members": [{"member": "bare C54-TiSi₂(001)", "note": "2p3/2 of surface Ti bonded to 8 Si, and to O of the species; its sort is unchecked against measurements", "r²SCAN": 0.72, "RPBE": 0.67, "PBEsol": 0.67}, {"member": "bare CoSi₂(111), ending in a Si–Co–Si trilayer", "note": "2p3/2 of surface Si bonded to 3 Co and 3 Si, and to O of the species; its sort is unchecked against measurements", "r²SCAN": 0.29, "RPBE": 0.25, "PBEsol": 0.25}, {"member": "bare NiSi(010), in the setting Pnma, whose b is the shortest axis", "note": "2p3/2 of surface Si bonded to 4 Ni and Si, and to O of the species; its sort is unchecked against measurements", "r²SCAN": 0.46, "RPBE": 0.41, "PBEsol": 0.41}, {"member": "bare NiAl(110)", "note": "2p3/2 of surface Al bonded to 6 Ni and 2 Al, and to O of the species; its sort is unchecked against measurements", "r²SCAN": 0.42, "RPBE": 0.41, "PBEsol": 0.41}, {"member": "bare RuAl(110)", "note": "3d5/2 of surface Ru bonded to 6 Al and 4 Ru, and to O of the species; its sort is unchecked against measurements", "r²SCAN": 0.13, "RPBE": 0.1, "PBEsol": 0.13}], "agreement": {"margin": 0.1, "all methods": {"on_each_member's_sign": {"agree": 4, "disagree": 0, "too_close_to_tell": 1}, "on_each_pair's_order": {"agree": 9, "disagree": 0, "too_close_to_tell": 1}}, "RPBE against r²SCAN": {"on_each_member's_sign": {"agree": 4, "disagree": 0, "too_close_to_tell": 1}, "on_each_pair's_order": {"agree": 9, "disagree": 0, "too_close_to_tell": 1}, "mean_difference": -0.036, "mean_absolute_difference_as_percent_of_the_mean_size": 8.9, "mean_absolute_difference_in_changes_between_members_as_percent_of_their_mean_size": 7.4}, "PBEsol against r²SCAN": {"on_each_member's_sign": {"agree": 5, "disagree": 0}, "on_each_pair's_order": {"agree": 9, "disagree": 0, "too_close_to_tell": 1}, "mean_difference": -0.03, "mean_absolute_difference_as_percent_of_the_mean_size": 7.4, "mean_absolute_difference_in_changes_between_members_as_percent_of_their_mean_size": 10.4}}}]}